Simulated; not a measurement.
{"formula": "NiIrSbO6", "space_group": "P4_2nm", "property": "Bader charges", "method": {"name": "r²SCAN+U (U = 2.4 eV on Ni), with Bader's analysis of the density", "program": "our DFT code", "known_error": "In our tests on over 100 crystals, our DFT code's and VASP's mean charges of an element differed by 0.01 e in the median, and by about 0.3 e at most, in perchlorates, where our DFT code's match a calculation with all the electrons."}, "notes": ["Sites are numbered by element in the order of the structure's list, and are given only where an element's atoms differ by 0.05 e or more.", "A Bader charge is not an oxidation state: in a salt it's usually smaller, and in an alloy it also counts how the atoms share the space.", "Our own script averages the atoms' charges, and gives any maximum of the density on a bond between two like atoms of a non-metal or metalloid to those atoms.", "The values leave out spin–orbit coupling.", "The remaining notes are on the crystal's structure and ground state.", "The magnetic orders were compared without spin–orbit coupling, which is strong on Ir, and can change which is lowest.", "r²SCAN+U can choose the wrong magnetic order, or give one to a crystal that really has none."], "caution": "The crystal's structure or ground state is in some doubt; see the notes after the results.", "structure": {"cell": {"a": 4.574, "c": 9.334}, "sites": [["Ni", "2a", 0, 0, 0], ["Ir", "2a", 0, 0, 0.3356], ["Sb", "2a", 0, 0, 0.6685], ["O", "4c", 0.1909, 0.1909, 0.4981], ["O", "4c", 0.1934, 0.1934, 0.1701], ["O", "4c", 0.2015, 0.2015, 0.8314]], "relaxed_in": "r²SCAN+U (U = 2.4 eV on Ni)", "starting_structure": "a calculated one from the Alexandria database"}, "values": {"mean_charges_e": {"Ni": 1.42, "Ir": 2.11, "Sb": 3.03, "O": -1.09}, "charges_of_unlike_sites_e": {"O1": -1.06, "O2": -1.12, "O3": -1.1}, "mean_basin_volumes_Å3": {"Ni": 8.4, "Ir": 11.3, "Sb": 9.3, "O": 11.4}}, "ground_state": {"method": "r²SCAN+U", "program": "our DFT code", "energy_above_hull_meV_per_atom": 34, "magnetic_order": "antiferromagnetic"}, "notes_on_the_results": {"notes": ["The remaining notes are on the crystal's structure and ground state.", "The crystal has moments on Ir, which has no U, and in our tests on such compounds the gap in r²SCAN+U was typically a third of HSE06's."]}, "run_times": {"this_property": ["Our DFT code, r²SCAN+U single point with Bader charges (36 atoms, 100 k-points, spin-polarised): 83 s on 16 vCPUs (AMD EPYC)."]}}